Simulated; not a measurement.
{"formula": "NbRhTe5", "space_group": "Cmcm", "property": "plasma frequency and Fermi velocity", "method": {"name": "r²SCAN+rVV10", "program": "The DFT code and BoltzTraP2 26.3.1", "known_error": "In our tests on 28 metals, its plasma frequencies missed the measured ones by 13% in the median and were mostly too high, most of all in the magnets Fe and FeSn, at 1.7 and 2.6 times the measured."}, "notes": ["BoltzTraP2 interpolated the bands from 700 irreducible k-points. The sums over the Fermi surface are at 300 K, without spin–orbit coupling. The plasma frequency is Drude's, unscreened. All electrons are taken to have one mean free path λ, which isn't calculated. Correlations that make electrons heavier are left out."], "values": {"plasma_frequency_eV": 3.02, "rms_fermi_velocity_1e5_m_per_s": 4.95, "resistivity_times_mean_free_path_1e-16_ohm_m2": 28.1, "lowest_plasma_frequency_eV": 1.92, "highest_plasma_frequency_eV": 4.07, "resistivity_times_mean_free_path_along_best_axis_1e-16_ohm_m2": 17.1, "resistivity_times_mean_free_path_along_worst_axis_1e-16_ohm_m2": 53.6}, "structure": {"cell": {"a": 3.664, "b": 13.256, "c": 15.643}, "sites": [["Rh", "4a", 0, 0, 0], ["Nb", "4c", 0, 0.4853, 0.25], ["Te", "4c", 0, 0.8249, 0.25], ["Te", "8f", 0, 0.0978, 0.1457], ["Te", "8f", 0, 0.3885, 0.0784]], "relaxed_in": "r²SCAN+rVV10", "starting_structure": "a calculated one, made by putting other elements into a structure from the Materials Project or the Crystallography Open Database and relaxing it with the learned potential PET-OMat"}, "ground_state": {"method": "r²SCAN+rVV10", "program": "dft", "energy_above_hull_meV_per_atom": 41, "magnetic_order": "none"}, "notes_on_the_results": {"notes": ["The plasma frequency is 4.07 eV along a, 2.67 along c and 1.92 along b, with a root mean square of 3.02. On their own k-mesh, these sums have 0.39 states per eV and atom at the Fermi level.", "The resistivity times λ is 17.1 × 10⁻¹⁶ Ω m² along a, 33.5 along c and 53.6 along b, with a harmonic mean of 28.1."]}, "run_times": {"this_property": ["r²SCAN+rVV10 single point with band energies, 7 runs (14 atoms, 225 k-points): from 15 s (bands at 54 k-points) to 57 s (bands at 700 k-points) on 16 vCPUs (AMD EPYC), summing to 3.9 min.", "BoltzTraP2, band interpolation and Boltzmann transport, 4 runs (14 atoms, 8 bands): from 3 s (54 irreducible k-points) to 4 s (700 irreducible k-points) on 4 vCPUs (AMD EPYC), summing to 13 s.", "Together these used 64 vCPU-minutes."]}}